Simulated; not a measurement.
{"formula": "KNa2CeBr6", "space_group": "R3", "property": "effective masses", "method": {"name": "r²SCAN+U without spin–orbit coupling or phonons, as the bare bands' conductivity masses, averaged over each edge's carriers at 300 K", "program": "The DFT code and BoltzTraP2 26.3.1"}, "notes": ["A carrier's mass is the harmonic mean over directions.", "The distance to the next band is the least at one k-point, among the states within 0.1 eV of the edge.", "A density-of-states mass is that of one band with both spins which would hold as many carriers.", "The moments are held in their order, which a real crystal may have lost at 300 K. Another order, even of nearly the same energy, can halve or double a heavy mass.", "Values are capped at 50 mₑ. A heavier mass is only rough, and the interpolation's noise can make it far too light.", "These masses can depend strongly on the U, and with the same U two codes differed by a quarter in one of our tests. Real carriers in such a crystal may hop as small polarons, which are left out.", "Coordinates of k are in the reciprocal axes of the conventional cell.", "The remaining notes are on the crystal's structure and ground state.", "In our tests on UO₂, CeO₂ and CeF₃, the gap in r²SCAN+U was about 1 to 3 eV too narrow (against the measured gaps in Chen and Kaltsoyannis, J. Phys. Chem. C 126, 11426, 2022; Lukens et al., Chemical Science, 2023; and Itoh et al., Journal of Luminescence, 2009).", "r²SCAN+U can choose the wrong magnetic order, or give one to a crystal that really has none."], "caution": "Some of these results are doubtful; see the notes after them.", "values": {"electron_mass_mₑ": "over 50", "electron_masses_by_direction_mₑ": {"in the ab plane": "over 50", "along c": "over 50"}, "electron_density_of_states_mass_mₑ": 40, "effective_density_of_conduction_states_at_300_K_per_cm3": 6.3e+21, "conduction_bottom_at": "zone-boundary point k = (0, 0, 1.5)", "distance_to_the_next_conduction_band_of_its_spin_eV": 0.0, "distance_to_the_conduction_bottom_of_the_other_spin_eV": 0.85, "hole_mass_mₑ": "over 50", "hole_masses_by_direction_mₑ": {"in the ab plane": "over 50", "along c": "over 50"}, "hole_density_of_states_mass_mₑ": 23, "effective_density_of_valence_states_at_300_K_per_cm3": 2.8e+21, "valence_top_at": "zone-boundary point k = (0.5, 0, 0.5)", "distance_to_the_next_valence_band_of_its_spin_eV": 1.4, "distance_to_the_valence_top_of_the_other_spin_eV": 1.4}, "structure": {"cell": {"a": 7.601, "c": 20.643}, "sites": [["K", "3a", 0, 0, 0], ["Na", "3a", 0, 0, 0.1985], ["Na", "3a", 0, 0, 0.7088], ["Ce", "3a", 0, 0, 0.5145], ["Br", "9b", 0.0094, 0.3466, 0.778], ["Br", "9b", 0.066, 0.7126, 0.2736]], "relaxed_in": "r²SCAN+U (U = 1 eV on Ce)", "starting_structure": "a calculated one from the Alexandria database"}, "ground_state": {"method": "r²SCAN+U", "program": "dft", "energy_above_hull_meV_per_atom": 28, "magnetic_order": "ferromagnetic", "kind_of_order_is_decided_in_this_method": false}, "notes_on_the_results": {"notes": ["The conduction band comes within 0.02 eV of its bottom at a point near k = (0.45, −0.35, 0.54) too.", "Electrons, whose edge lies at the zone-boundary point k = (0, 0, 1.5): 1100 mₑ in the ab plane and 1300 along c, with a harmonic mean of 1100. Their band comes within 0.02 eV of that edge at a point near k = (0.45, −0.35, 0.54), where the gap counts as direct. Their density-of-states mass, that of one band with both spins which would hold as many carriers as all their valleys do, is 39.6 mₑ. At the edge's own wavevector, the next band of its spin lies 0.01 eV higher. Among the states within 0.1 eV of the edge, that vertical distance falls to zero. The other spin's edge lies about 0.85 eV higher.", "The valence band comes within 0.02 eV of its top at a point near k = (0.45, −0.35, 0.54) too.", "Holes, whose edge lies at the zone-boundary point k = (0.5, 0, 0.5): 17000 mₑ in the ab plane and over 100000 along c, with a harmonic mean of 25000. Their band comes within 0.02 eV of that edge at a point near k = (0.45, −0.35, 0.54), where the gap counts as direct. Their density-of-states mass, that of one band with both spins which would hold as many carriers as all their valleys do, is 23.2 mₑ. At the edge's own wavevector, the next band of its spin lies 1.43 eV lower. Among the states within 0.1 eV of the edge, that vertical distance falls to about 1.40 eV. The other spin's edge lies about 1.40 eV lower.", "HSE06 puts the conduction bottom at zone-boundary point k = (0.5, 0, 0.5), so the electrons' masses may differ from these.", "The gap of these bands, 2.15 eV, is well under HSE06's, 4.85, so their edges may be other states than the real ones, or have other shapes.", "The conduction band may be cerium's 4f, which r²SCAN misplaces.", "A check of the slopes at some points suggests that the interpolation makes the electrons about 10% too heavy.", "The remaining notes are on the crystal's structure and ground state.", "The magnetic order is undecided, since the lowest states are too close to rank with confidence. The spins lie 7.6 Å or more apart and hardly couple, so they would be paramagnetic at all but the lowest temperatures."], "on_the_method": {"known_error": "We have no test on magnets or on bands as narrow as its electrons' and holes', whose masses depend strongly on the functional and the U, and whose real carriers often hop as small polarons."}}, "run_times": {"this_property": ["r²SCAN+U single point with band energies, 5 runs (10 atoms, 256 k-points, spin-polarised): from 49 s (bands at 2 k-points) to 3.4 min (bands at 320 k-points) on 16 vCPUs (Intel Xeon), summing to 8.8 min.", "BoltzTraP2, band interpolation and Boltzmann transport (10 atoms, 4 bands, 35 irreducible k-points): 2 s on 4 vCPUs (AMD EPYC).", "Together these used 2.3 vCPU-hours."]}}